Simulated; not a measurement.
{"formula": "Co2N", "space_group": "P-31m", "property": "plasma frequency and Fermi velocity", "method": {"name": "r²SCAN", "program": "The DFT code and BoltzTraP2 26.3.1", "known_error": "In our tests on 28 metals, its plasma frequencies missed the measured ones by 13% in the median and were mostly too high, most of all in the magnets Fe and FeSn, at 1.7 and 2.6 times the measured."}, "notes": ["BoltzTraP2 interpolated the bands from 1095 irreducible k-points. The sums over the Fermi surface are at 300 K, without spin–orbit coupling. The plasma frequency is Drude's, unscreened. All electrons are taken to have one mean free path λ, which isn't calculated. Correlations that make electrons heavier are left out.", "These are the figures of the magnetic order that is given, and can change much with that order.", "The remaining notes are on the crystal's structure and ground state.", "r²SCAN can give a metal moments that are too large, or that the real one lacks, and can choose the wrong order.", "r²SCAN puts the magnetic metals Cr, Fe and Co too low in energy beside many of their compounds, so this crystal's energy above the hull may be too high."], "caution": "The crystal's structure or ground state is in some doubt; see the notes after the results.", "values": {"plasma_frequency_eV": 1.91, "rms_fermi_velocity_1e5_m_per_s": 1.19, "resistivity_times_mean_free_path_1e-16_ohm_m2": 18.0, "lowest_plasma_frequency_eV": 1.89, "highest_plasma_frequency_eV": 1.92, "resistivity_times_mean_free_path_along_best_axis_1e-16_ohm_m2": 16.4, "resistivity_times_mean_free_path_along_worst_axis_1e-16_ohm_m2": 18.9}, "structure": {"cell": {"a": 4.651, "c": 4.342}, "sites": [["Co", "6k", 0.3332, 0, 0.2448], ["N", "1a", 0, 0, 0], ["N", "2d", "1/3", "2/3", 0.5]], "relaxed_in": "r²SCAN", "starting_structure": "a calculated one from the Open Quantum Materials Database"}, "ground_state": {"method": "r²SCAN", "program": "dft", "energy_above_hull_meV_per_atom": 208, "magnetic_order": "antiferromagnetic"}, "notes_on_the_results": {"notes": ["The plasma frequency is 1.92 eV in the ab plane and 1.89 along c, with a root mean square of 1.91. On their own k-mesh, these sums have 0.89 states per eV and atom at the Fermi level.", "The resistivity times λ is 18.9 × 10⁻¹⁶ Ω m² in the ab plane and 16.4 along c, with a harmonic mean of 18.0.", "The remaining notes are on the crystal's structure and ground state.", "Another structure of this formula, a measured one (COD 1528414) in space group Pnnm, lies 11 meV per atom below the crystal."]}, "run_times": {"this_property": ["r²SCAN single point with band energies, 10 runs (18 atoms, 600 k-points, spin-polarised): from 17 s (bands at 72 k-points) to 53 s (bands at 365 k-points) on 16 vCPUs, summing to 6.5 min.", "BoltzTraP2, band interpolation and Boltzmann transport, 4 runs (18 atoms, 20 bands): from 7 s (72 irreducible k-points) to 17 s (1,095 irreducible k-points) on 4 vCPUs (AMD EPYC), summing to 41 s.", "Together these used 1.8 vCPU-hours."]}}